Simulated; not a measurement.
{"formula": "BiSbS3", "space_group": "Pnma", "property": "spin–orbit splittings at the band edges", "method": {"name": "r²SCAN with spin–orbit coupling", "program": "dft", "known_error": "In our tests on 11 semiconductors with no atom heavier than tellurium, r²SCAN's split-off energies were typically 5% under the measured ones (in Carrier and Wei, arXiv:cond-mat/0403409), while its gaps are usually too narrow, and its spin splittings have had only one test against measurement (Sakano et al., arXiv:1205.3005)."}, "notes": ["The bands, and so the gap, were made self-consistent with spin–orbit coupling, with no atom moved.", "The crystal has an inversion, which with time reversal keeps every level twofold, so no band's spins are split.", "Coordinates of k are in the reciprocal axes of the conventional cell.", "The remaining notes are on the crystal's structure and ground state.", "Without spin–orbit coupling, the gap in r²SCAN+rVV10 of a compound of Pb, Bi or Po can be far wider than the real one, as it is in PbTe and Bi₂Te₃.", "With spin–orbit coupling a gap in r²SCAN+rVV10 is usually too narrow, so it needn't be nearer the real one than the gap without."], "structure": {"cell": {"a": 10.571, "b": 3.935, "c": 12.783}, "sites": [["Bi", "4c", 0.1668, 0.25, 0.0334], ["Sb", "4c", 0.0325, 0.25, 0.6404], ["S", "4c", 0.1383, 0.25, 0.4653], ["S", "4c", 0.3216, 0.25, 0.2059], ["S", "4c", 0.4641, 0.25, 0.6245]], "relaxed_in": "r²SCAN+rVV10", "starting_structure": "a calculated one from the Alexandria database"}, "values": {"r²SCAN_gap_without_the_coupling_eV": 1.52, "r²SCAN_gap_with_the_coupling_eV": 1.08, "valence_top_at": "near k = (0, 0.06, 0.38)", "conduction_bottom_at": "near k = (0.33, 0, 0)", "valence_spin_splitting_meV": 0, "valence_spin_splitting_coefficient_α_eV_Å": 0, "conduction_spin_splitting_meV": 0, "conduction_spin_splitting_coefficient_α_eV_Å": 0}, "ground_state": {"method": "r²SCAN+rVV10", "program": "dft", "energy_above_hull_meV_per_atom": 25, "magnetic_order": "none"}, "notes_on_the_results": {"notes": ["Without the coupling, neither edge is a threefold level that lies clear of the other bands, so no split-off energy is given.", "The remaining notes are on the crystal's structure and ground state.", "Another structure of this formula, one from the Materials Project in space group Pnma too but with its atoms arranged differently, lies 23 meV per atom below the crystal."]}, "run_times": {"this_property": ["r²SCAN single point, 2 runs (20 atoms): 12 s (20 k-points) and 29 s (84 k-points) on 4 vCPUs (AMD EPYC).", "r²SCAN single point with band energies, 3 runs (20 atoms, 20 k-points): from 6 s (bands at 22 k-points) to 11 s (bands at 43 k-points) on 16 vCPUs (AMD EPYC), summing to 25 s.", "r²SCAN+SOC single point with band energies (20 atoms, 20 k-points, with a search for the band edges over many further k-points): 29 s on 16 vCPUs (AMD EPYC).", "Together these used 17 vCPU-minutes."]}}